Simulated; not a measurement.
{"formula": "CrPTe", "space_group": "P2_13", "property": "piezoelectric response", "method": {"name": "r²SCAN, from the Berry phases and stresses of strained cells, the Born charges and the vibrations at Γ, at 0 K, with those charges from Berry phases, and with the electronic permittivity in PBEsol+U (U = 2.8 eV on Cr), in its magnetic order", "program": "dft", "known_error": "In our tests of r²SCAN on three crystals like wurtzite, d₃₃ was 2 to 20% from the measured one, and a soft crystal's coefficients, or those whose electrons' and atoms' parts largely cancel, can be much further off; none of those tests was on a magnet."}, "notes": ["The coefficients are the independent ones of one domain, in Voigt's notation, with x along a and y in the plane of a and b. e is for a held strain, and d for a free crystal. Both change sign in the inverted crystal.", "The values leave out spin–orbit coupling.", "The remaining notes are on the crystal's structure and ground state.", "r²SCAN can choose the wrong magnetic order, or give one to a crystal that really has none."], "caution": "Some of these results are doubtful; see the notes after them.", "values": {"largest_longitudinal_e_C_per_m2": 0.04, "largest_longitudinal_d_pC_per_N": 0.3, "largest_shear_d_pC_per_N": 0.6, "size_of_hydrostatic_d_pC_per_N": 0.0, "largest_longitudinal_g_mV_m_per_N": 1.9, "largest_thickness_coupling_k2_percent": 0.0, "largest_shear_thickness_coupling_k2_percent": 0.0, "largest_clamped_film_e31f_C_per_m2": 0.04, "largest_harvesting_figure_GPa": 0.01, "e_C_per_m2": {"e14": 0.03}, "d_pC_per_N": {"d14": 0.6}, "elastic_constants_GPa": {"C11": 182, "C12": 34.7, "C44": 54.2}}, "structure": {"cell": {"a": 6.247}, "sites": [["Cr", "4a", 0.024, 0.024, 0.024], ["P", "4a", 0.6148, 0.6148, 0.6148], ["Te", "4a", 0.3833, 0.3833, 0.3833]], "relaxed_in": "r²SCAN", "starting_structure": "a guess, made by putting other elements into a known structure and scaling its cell"}, "ground_state": {"method": "r²SCAN", "program": "dft", "energy_above_hull_meV_per_atom": 61, "magnetic_order": "ferromagnetic"}, "notes_on_the_results": {"notes": ["Perturbation theory here doesn't take r²SCAN with spin, so the electronic permittivity, on which k² and g rest in part, is PBEsol+U's. HSE06 gave no electronic permittivity. The response to a field didn't converge with the k-points of our usual mesh, and no finer one was run. So PBEsol stood in for HSE06, with a U of 2.8 eV on Cr. In our tests PBEsol+U's value was 8 to 34% above HSE06's in seven magnets, and 81% in one with a narrow gap, so it doesn't compare well with another crystal's in HSE06.", "The longitudinal e is largest in size along [111], at +0.04 C/m². Of that, +0.05 comes from the electrons with the atoms held, and −0.01 from the atoms' shifts.", "A plate's most nearly longitudinal thickness vibration has a coupling k² of under 0.1%, however the plate is cut. A shear thickness vibration's k² is under 0.1% in any cut.", "In a film that its substrate holds in the plane, the transverse coefficient e₃₁,f, which is the charge on its faces for a stretch in the plane, is up to 0.04 C/m² in size, with the film's normal along (x, y, z) = (0.37, 0.37, 0.85). The harvesting figure e₃₁,f²/ε is under 0.1 GPa.", "In size, the largest longitudinal d is 0.3 pC/N, along [111]. The largest voltage coefficient g of a plate with electrodes on its faces, which is d over the free crystal's permittivity, both along its normal, is 1.9 mV m/N, along [111]. The largest shear coefficient of any cut is 0.6 pC/N in size, with the field along [001], and the shear in the plane normal to the field. The crystal isn't polar, so an equal pressure on all sides gives no polarisation.", "No total e here reaches 0.1 C/m², and two programs' values can differ by 0.02 C/m², so e and the figures that follow from it are rough.", "For comparison, the crystal was relaxed again and calculated wholly in PBEsol, with a U of 2.8 eV on Cr. Its volume there is 2.1% smaller. Its gap on the k-mesh is then 0.60 eV. That gives a largest longitudinal e of 0.06 C/m² and d of 0.6 pC/N. That relaxation, and any run in PBEsol with phonons or Berry phases, count in this record's times, but not in its values.", "The remaining notes are on the crystal's structure and ground state.", "Without a U, the gap in r²SCAN of a compound with moments on an open d shell can be several times too narrow."]}, "run_times": {"this_property": ["r²SCAN finite-difference Γ-point phonons with their ground state (12 atoms, 5×5×5 k-mesh, spin-polarised): 73 s on 16 vCPUs (AMD EPYC).", "r²SCAN single point with Berry-phase polarisation, 2 runs (12 atoms, 6×6×6 k-mesh, spin-polarised): 41 to 80 s each on 4 vCPUs (Intel Xeon).", "r²SCAN single point with Berry-phase polarisation, 8 runs (12 atoms, 6×6×6 k-mesh, spin-polarised): 21 s to 2.0 min each on 16 vCPUs, summing to 6.0 min.", "HSE06 single point (12 atoms, 32 k-points, spin-polarised): 29 s on 16 vCPUs (AMD EPYC).", "HSE06 DFPT permittivity and Born charges with their ground state (12 atoms, 32 k-points, 144-point k-mesh for the field's response in a reduced basis, 2×2×2 k-mesh for the exact exchange in that response, spin-polarised): 51 min on 32 vCPUs (Intel Xeon).", "PBEsol+U single point, 9 runs (12 atoms, spin-polarised): from 10 s to 37 s (both of those: 54 k-points) on 4 vCPUs (Intel Xeon), summing to 4.2 min.", "PBEsol+U search for the lowest filling of the orbitals (12 atoms, 3×3×3 k-mesh, spin-polarised, light settings): 11 s on 4 vCPUs (Intel Xeon).", "PBEsol+U single point with band energies, 8 runs (12 atoms, 250 k-points, spin-polarised): from 25 s (bands at 14 k-points) to 44 s (bands at 38 k-points) on 4 vCPUs (Intel Xeon), summing to 4.8 min.", "PBEsol+U single point with band energies, 2 runs (12 atoms, 250 k-points, bands at 60 k-points, spin-polarised): 11 to 18 s each on 16 vCPUs.", "PBEsol+U DFPT permittivity and Born charges with their ground state (12 atoms, 5×5×5 k-mesh, 7×7×7 k-mesh for the density and further k-points of its own for the field's response, spin-polarised): 64 s on 16 vCPUs (AMD EPYC).", "PBEsol+U relaxation (12 atoms, 5×5×5 k-mesh, spin-polarised, 5 steps): 36 s on 4 vCPUs (Intel Xeon).", "PBEsol+U DFPT Γ-point phonons, permittivity and Born charges with their ground state (12 atoms, 5×5×5 k-mesh, 7×7×7 k-mesh for the density and further k-points of its own for the field's response, spin-polarised): 91 s on 16 vCPUs (AMD EPYC).", "PBEsol+U single point with Berry-phase polarisation (12 atoms, 8×8×8 k-mesh, spin-polarised): 19 s on 4 vCPUs (AMD EPYC).", "PBEsol+U single point with Berry-phase polarisation, 2 runs (12 atoms, 8×8×8 k-mesh, spin-polarised): 32 to 61 s each on 16 vCPUs.", "Together these used 31 vCPU-hours."]}}